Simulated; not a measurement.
{"formula": "Zr6ZnS2", "space_group": "Pnnm", "property": "electric field gradients and quadrupole couplings", "method": {"name": "r²SCAN", "program": "dft", "known_error": "In our tests on 74 crystals, 83 quadrupole couplings of various elements lay typically 10% from the measured ones, and within 25% four times in five, though small ones can be far off."}, "notes": ["The gradients are for atoms at rest. Vzz is the tensor's principal value of largest size. A coupling is the size of eQVzz/h, for the isotope's tabulated quadrupole moment Q (Stone, IAEA, INDC(NDS)-0833, 2021). A site's number counts its element's sites in the structure's order."], "caution": "Some of these results are doubtful; see the notes after them.", "structure": {"cell": {"a": 12.641, "b": 15.407, "c": 3.603}, "sites": [["Zr", "4g", 0.0223, 0.1058, 0], ["Zr", "4g", 0.0847, 0.5753, 0], ["Zr", "4g", 0.3153, 0.7143, 0], ["Zr", "4g", 0.3412, 0.4732, 0], ["Zr", "4g", 0.3845, 0.9142, 0], ["Zr", "4g", 0.4067, 0.2486, 0], ["Zn", "4g", 0.2532, 0.0917, 0], ["S", "4g", 0.0566, 0.2878, 0], ["S", "4g", 0.189, 0.8491, 0]], "relaxed_in": "r²SCAN", "starting_structure": "a guess, made by putting other elements into another crystal's structure, and relaxing or resizing it with learned potentials"}, "values": {"sites": {"Zr1": {"Vzz_1e21_V_per_m2": -5.08, "asymmetry": 0.41, "isotope": "91Zr", "quadrupole_coupling_size_MHz": 21.6, "highest_NQR_line_MHz": 6.29}, "Zr2": {"Vzz_1e21_V_per_m2": 6.95, "asymmetry": 0.6, "isotope": "91Zr", "quadrupole_coupling_size_MHz": 29.6, "highest_NQR_line_MHz": 8.36}, "Zr3": {"Vzz_1e21_V_per_m2": -3.14, "asymmetry": 0.24, "isotope": "91Zr", "quadrupole_coupling_size_MHz": 13.4, "highest_NQR_line_MHz": 3.97}, "Zr4": {"Vzz_1e21_V_per_m2": 3.26, "asymmetry": 0.17, "isotope": "91Zr", "quadrupole_coupling_size_MHz": 13.9, "highest_NQR_line_MHz": 4.14}, "Zr5": {"Vzz_1e21_V_per_m2": 1.83, "asymmetry": 0.59, "isotope": "91Zr", "quadrupole_coupling_size_MHz": 7.78, "highest_NQR_line_MHz": 2.2}, "Zr6": {"Vzz_1e21_V_per_m2": -9.69, "asymmetry": 0.09, "isotope": "91Zr", "quadrupole_coupling_size_MHz": 41.3, "highest_NQR_line_MHz": 12.4}, "Zn": {"Vzz_1e21_V_per_m2": 4.21, "asymmetry": 0.42, "Vzz_axis": "along c", "isotope": "67Zn", "quadrupole_coupling_size_MHz": 12.4, "highest_NQR_line_MHz": 3.6}, "S1": {"Vzz_1e21_V_per_m2": 0.99, "asymmetry": 0.86, "isotope": "33S", "quadrupole_coupling_size_MHz": 1.65, "highest_NQR_line_MHz": 0.922}, "S2": {"Vzz_1e21_V_per_m2": 0.92, "asymmetry": 0.35, "isotope": "33S", "quadrupole_coupling_size_MHz": 1.55, "highest_NQR_line_MHz": 0.789}}}, "ground_state": {"method": "r²SCAN", "program": "dft", "energy_above_hull_meV_per_atom": 0, "magnetic_order": "none"}, "notes_on_the_results": {"notes": ["At Zr1, Zr2, Zr3, Zr4, Zr5, Zr6, S1 and S2, a coarser mesh of k-points may change the gradient by up to a quarter, or by 0.04 × 10²¹ V/m² where it is small.", "Where the asymmetry is near 1, Vzz's sign and axis say little."]}, "run_times": {"this_property": ["r²SCAN single point with electric field gradients, 2 runs (36 atoms): 53 s (108 k-points) and 92 s (144 k-points) on 16 vCPUs (Intel Xeon)."]}}